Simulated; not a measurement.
{"material": "amorphous SiO₂/largely crystalline HfO₂ with an oxide layer of 50% Mg and 50% Nb", "family": "dipole layers between amorphous silica and largely crystalline hafnia", "design": {"dopant": "Nb", "codopant": "Mg", "share": 50}, "added_cations_1e14_per_cm2": {"Mg": 3.63, "Nb": 3.63}, "method": "Learned potentials made this structure. NEP89 quenched the two films, and PET-MAD relaxed them, and then, with every mass set to 25 u, melted the middle of the stack at 5000 K, held it at 3200 K for 4.5 ps, cooled it to 1400 K in 9 ps and then to 100 K, and relaxed it. r²SCAN at 500 eV (PAW, Γ point, dipole correction) then relaxed it for up to 12 steps, towards 0.12 eV/Å. Atoms tagged 0 stayed where the potentials put them, and those tagged 2 moved as one body. The undoped stacks' and crystalline oxides' values were calculated beforehand in the DFT code, with the same PAW files. A threshold shift is the vacuum step of a blank, which is the same stack with a layer of HfO₂, less this stack's.", "check_against_measurements": "This method missed its check: for six elements, differences between mean shifts were 0.32 V off, where 0.25 was allowed and predicting no change gives 0.44. That supports a large change's direction, and not its size. The other quantities are unchecked. No measured shift was compared for Nb.", "limits": "There is no silicon channel, gate metal or fixed charge, and the layer was put at the interface by hand. The potentials have no explicit long-range electrostatics. PET-MAD's energies favour large dipoles more than r²SCAN's do, so it probably exaggerates differences between layers. The slab's free faces can set its gap. The melt's height is fixed by an assumed volume for each oxide, which the added thickness mostly repeats.", "note": "This is one small glass. Its step scatters from glass to glass by 0.6 to 1.2 V, depending on the layer, so only the mean of many is a prediction. A state's shares are as the DFT code divides it among the atoms, and another division would give other shares.", "zero_of_the_shifts": "The blank only adds HfO₂ to HfO₂, which should shift nothing, yet its vacuum step lies 0.26 ± 0.05 V from that of the stack with no layer, for an unknown cause. So the zero of these shifts is unsure by about that much, and those from the blank were mostly more negative than the measured ones. This layer's mean shift is negative from the blank and positive from the stack with no layer, so the calculation doesn't show which way it moves a threshold.", "threshold_shift_of_all_cells_V": {"mean": -0.062, "standard_error": 0.082, "cells": 128, "mean_from_the_stack_with_no_layer": 0.203}, "r2SCAN": {"vacuum_step_hafnia_less_silica_eV": -1.137, "slab_gap_eV": 3.572, "highest_filled_state_shares": {"O": 0.94, "Si": 0.04, "Hf": 0.0, "Mg": 0.02, "Nb": 0.0}, "lowest_empty_state_shares": {"O": 0.33, "Si": 0.0, "Hf": 0.05, "Mg": 0.01, "Nb": 0.6}, "threshold_shift_V": 0.121, "largest_force_left_eV_per_angstrom": 0.098, "dopants": {"Mg": {"effective_coordination_number": 4.24, "oxygen_bond_angstrom": 2.001, "share_of_its_oxygens_on_Si": 0.29, "share_of_its_oxygens_on_Hf": 0.53}, "Nb": {"effective_coordination_number": 4.2, "oxygen_bond_angstrom": 1.887, "share_of_its_oxygens_on_Si": 0.24, "share_of_its_oxygens_on_Hf": 0.41}}, "Si_O_Si_bridges": 44, "oxygens_on_one_Si": 8, "O_O_bonds": 0}, "structure_from_the_learned_potentials": {"cell_angstrom": [10.5, 10.5, 29.0], "elements": "O Si O O O Si Si Si Si O O Si O O O O Si O O O O O O Si O Si O O O O O Si O O O O Si O O Si O O Si O Si Si O O O Si Si Si Si O Si Si O Si O O O Si Si O O O O O O O O O O Hf O O O Hf Hf Hf O O O Hf O O O O Hf Hf Hf Hf O Hf Hf O O O O O Hf Hf O O O Hf Hf Hf O O O O O O O Hf O O O O O O O Hf O O Hf Hf Hf O O Hf O O O O Hf O O O O O O Hf O Mg Mg O O O O Mg Nb O O O O O O Nb Nb Nb O O O Mg", "tags": "1001110111111100000110001101011101111010101110000101000111010000011100012222111221212111111121221122212122212222111211122112121221112211221122121111111111111111111111", "positions_angstrom": [[5.293, 9.69, 12.36], [4.524, 10.298, 5.841], [1.972, 4.996, 6.387], [3.473, 0.077, 9.828], [3.122, 5.109, 15.35], [4.536, 1.828, 13.314], [3.104, 3.962, 6.957], [10.177, 6.022, 11.872], [5.97, 8.864, 11.143], [1.148, 9.069, 9.772], [9.823, 4.679, 10.979], [1.194, 10.117, 11.047], [3.62, 1.582, 12.043], [7.645, 3.188, 10.803], [4.598, 0.019, 7.479], [3.506, 0.895, 5.177], [0.924, 6.164, 6.852], [7.426, 4.479, 6.234], [9.435, 8.549, 8.551], [8.852, 7.438, 16.682], [7.583, 9.143, 11.26], [1.912, 10.171, 6.782], [0.801, 6.593, 8.421], [9.848, 1.529, 6.185], [2.033, 9.712, 12.327], [7.845, 5.068, 13.591], [3.828, 8.836, 5.616], [8.208, 1.046, 12.246], [4.62, 3.964, 6.29], [2.57, 2.587, 16.229], [4.888, 4.97, 10.631], [0.181, 7.821, 9.353], [3.237, 8.404, 8.135], [6.042, 2.208, 12.839], [6.451, 5.153, 12.76], [9.96, 8.597, 14.255], [3.143, 1.478, 10.529], [7.57, 10.186, 7.434], [8.372, 3.458, 13.322], [2.565, 8.672, 6.661], [10.151, 10.058, 11.692], [9.697, 3.078, 6.592], [7.514, 2.484, 12.265], [5.669, 7.319, 11.51], [6.102, 5.806, 11.31], [2.15, 1.126, 6.06], [9.974, 0.565, 7.498], [9.91, 5.659, 6.468], [6.497, 2.114, 6.821], [4.615, 4.083, 9.319], [7.138, 0.727, 6.25], [8.636, 10.369, 11.234], [8.919, 4.444, 6.94], [8.658, 4.427, 8.558], [4.135, 9.626, 8.764], [8.425, 4.483, 10.139], [5.43, 9.076, 9.62], [3.694, 3.59, 15.576], [6.092, 4.233, 8.436], [1.512, 1.211, 10.584], [2.488, 2.455, 6.956], [8.942, 10.105, 8.316], [6.124, 3.7, 6.893], [1.508, 7.546, 6.178], [8.492, 1.073, 5.406], [7.45, 5.754, 10.412], [8.688, 0.38, 9.708], [8.943, 6.093, 12.957], [3.309, 4.565, 8.422], [6.03, 0.002, 5.305], [0.724, 1.404, 5.328], [4.05, 2.603, 9.751], [3.546, 2.816, 22.005], [5.296, 3.933, 22.286], [0.049, 5.343, 21.804], [5.29, 5.304, 23.755], [1.796, 4.466, 20.111], [7.075, 0.222, 19.644], [6.962, 5.644, 19.614], [7.049, 1.35, 23.395], [7.047, 0.093, 21.814], [10.488, 9.463, 17.955], [1.795, 0.054, 23.767], [3.422, 0.374, 16.354], [7.044, 8.067, 21.996], [5.152, 9.436, 20.099], [1.795, 9.478, 20.147], [4.767, 9.329, 16.121], [3.648, 5.554, 19.704], [3.538, 0.305, 19.755], [10.362, 5.428, 19.711], [1.864, 2.97, 18.422], [3.534, 5.344, 21.804], [8.693, 2.88, 18.352], [8.8, 3.932, 22.289], [8.793, 5.306, 23.756], [6.976, 1.638, 18.122], [5.307, 1.458, 20.003], [8.802, 0.054, 23.766], [5.297, 0.054, 23.769], [5.294, 9.184, 22.296], [5.359, 2.856, 18.493], [3.543, 0.092, 21.812], [3.342, 7.045, 18.367], [0.049, 2.817, 22.006], [3.54, 6.595, 23.39], [1.797, 3.934, 22.292], [0.144, 0.171, 19.685], [0.048, 0.094, 21.808], [0.042, 8.068, 21.999], [5.3, 2.497, 23.815], [1.789, 7.747, 23.819], [8.672, 6.628, 19.543], [3.559, 4.101, 18.332], [3.799, 1.507, 18.022], [3.548, 1.347, 23.395], [7.092, 4.164, 18.124], [8.889, 9.481, 20.17], [5.326, 4.215, 20.102], [1.799, 2.496, 23.823], [5.294, 7.744, 23.817], [5.303, 6.808, 20.04], [3.789, 7.711, 14.042], [7.041, 6.597, 23.385], [6.739, 8.221, 14.434], [7.039, 5.343, 21.8], [1.687, 8.202, 17.754], [8.794, 9.185, 22.292], [0.048, 1.346, 23.396], [8.702, 4.137, 20.137], [1.042, 6.077, 12.773], [5.186, 8.162, 18.4], [7.05, 2.818, 22.002], [8.79, 7.747, 23.816], [0.746, 6.959, 18.903], [1.904, 1.629, 19.937], [1.792, 9.185, 22.293], [3.542, 8.068, 22.005], [3.294, 9.581, 18.055], [8.947, 1.41, 19.659], [1.793, 5.305, 23.766], [8.798, 2.497, 23.822], [6.969, 9.2, 18.342], [0.042, 6.599, 23.389], [8.605, 10.183, 16.1], [0.795, 9.941, 13.747], [9.782, 3.066, 14.759], [9.251, 2.288, 16.469], [0.393, 4.684, 15.028], [0.049, 1.173, 14.562], [6.209, 6.555, 17.767], [6.431, 5.117, 16.482], [1.579, 5.964, 14.676], [5.123, 3.578, 16.372], [10.184, 7.197, 10.765], [1.418, 7.281, 15.973], [4.354, 0.603, 14.419], [0.603, 1.356, 17.906], [0.05, 3.972, 18.265], [4.988, 8.964, 14.186], [8.48, 8.465, 15.286], [10.27, 0.59, 16.319], [3.955, 3.129, 14.05], [7.727, 5.189, 15.14], [1.629, 10.154, 15.899], [8.824, 8.285, 18.508]]}, "structure_after_r2SCAN": {"cell_angstrom": [10.5, 10.5, 29.0], "elements": "O Si O O O Si Si Si Si O O Si O O O O Si O O O O O O Si O Si O O O O O Si O O O O Si O O Si O O Si O Si Si O O O Si Si Si Si O Si Si O Si O O O Si Si O O O O O O O O O O Hf O O O Hf Hf Hf O O O Hf O O O O Hf Hf Hf Hf O Hf Hf O O O O O Hf Hf O O O Hf Hf Hf O O O O O O O Hf O O O O O O O Hf O O Hf Hf Hf O O Hf O O O O Hf O O O O O O Hf O Mg Mg O O O O Mg Nb O O O O O O Nb Nb Nb O O O Mg", "tags": "1001110111111100000110001101011101111010101110000101000111010000011100012222111221212111111121221122212122212222111211122112121221112211221122121111111111111111111111", "positions_angstrom": [[5.163, 9.724, 12.309], [4.524, 10.298, 5.841], [1.972, 4.996, 6.387], [3.466, 0.056, 9.841], [2.97, 5.27, 15.198], [4.427, 1.945, 13.23], [3.104, 3.962, 6.957], [10.058, 6.05, 11.829], [5.914, 8.889, 11.148], [1.14, 9.029, 9.812], [9.756, 4.673, 10.98], [1.155, 10.134, 11.037], [3.496, 1.684, 11.976], [7.578, 3.192, 10.778], [4.598, 0.019, 7.479], [3.506, 0.895, 5.177], [0.924, 6.164, 6.852], [7.426, 4.479, 6.234], [9.435, 8.549, 8.551], [8.669, 7.609, 16.602], [7.518, 9.188, 11.315], [1.912, 10.171, 6.782], [0.801, 6.593, 8.421], [9.848, 1.529, 6.185], [1.966, 9.79, 12.351], [7.72, 5.124, 13.57], [3.828, 8.836, 5.616], [8.181, 1.095, 12.237], [4.62, 3.964, 6.29], [2.383, 2.719, 15.953], [4.832, 4.963, 10.606], [0.161, 7.81, 9.352], [3.237, 8.404, 8.135], [5.957, 2.212, 12.767], [6.337, 5.176, 12.732], [9.746, 8.625, 14.113], [3.093, 1.484, 10.456], [7.57, 10.186, 7.434], [8.243, 3.514, 13.321], [2.565, 8.672, 6.661], [10.105, 10.076, 11.67], [9.697, 3.078, 6.592], [7.441, 2.511, 12.248], [5.609, 7.338, 11.474], [6.032, 5.822, 11.276], [2.15, 1.126, 6.06], [9.974, 0.565, 7.498], [9.91, 5.659, 6.468], [6.497, 2.114, 6.821], [4.61, 4.064, 9.299], [7.138, 0.727, 6.25], [8.587, 10.398, 11.236], [8.919, 4.444, 6.94], [8.658, 4.427, 8.558], [4.135, 9.626, 8.764], [8.367, 4.482, 10.125], [5.44, 9.092, 9.6], [3.521, 3.747, 15.384], [6.092, 4.233, 8.436], [1.464, 1.197, 10.482], [2.488, 2.455, 6.956], [8.942, 10.105, 8.316], [6.124, 3.7, 6.893], [1.508, 7.546, 6.178], [8.492, 1.073, 5.406], [7.387, 5.752, 10.39], [8.651, 0.376, 9.701], [8.822, 6.119, 12.903], [3.309, 4.565, 8.422], [6.03, 0.002, 5.305], [0.724, 1.404, 5.328], [4.048, 2.569, 9.673], [3.244, 3.15, 21.834], [4.994, 4.267, 22.115], [-0.252, 5.677, 21.633], [4.988, 5.638, 23.584], [1.501, 4.754, 19.938], [6.785, 0.51, 19.47], [6.662, 5.952, 19.446], [6.747, 1.684, 23.224], [6.745, 0.427, 21.643], [10.177, 9.73, 17.794], [1.493, 0.388, 23.596], [3.137, 0.598, 16.224], [6.742, 8.401, 21.826], [4.87, 9.747, 19.917], [1.498, 9.782, 19.982], [4.506, 9.491, 16.067], [3.352, 5.849, 19.522], [3.256, 0.602, 19.599], [10.068, 5.708, 19.537], [1.58, 3.234, 18.287], [3.233, 5.678, 21.633], [8.386, 3.177, 18.165], [8.498, 4.266, 22.118], [8.491, 5.641, 23.585], [6.683, 1.919, 17.961], [5.02, 1.766, 19.858], [8.5, 0.388, 23.595], [4.995, 0.389, 23.598], [4.992, 9.519, 22.125], [5.064, 3.142, 18.344], [3.241, 0.426, 21.641], [3.059, 7.328, 18.176], [-0.253, 3.151, 21.836], [3.238, 6.929, 23.219], [1.495, 4.268, 22.122], [-0.131, 0.465, 19.526], [-0.254, 0.428, 21.637], [-0.259, 8.402, 21.828], [4.998, 2.831, 23.644], [1.487, 8.081, 23.648], [8.379, 6.916, 19.399], [3.258, 4.382, 18.146], [3.5, 1.785, 17.88], [3.246, 1.682, 23.224], [6.788, 4.453, 17.975], [8.597, 9.796, 20.002], [5.016, 4.529, 19.932], [1.497, 2.831, 23.652], [4.992, 8.078, 23.646], [5.006, 7.11, 19.854], [3.539, 7.818, 14.01], [6.74, 6.931, 23.214], [6.457, 8.261, 14.416], [6.737, 5.677, 21.629], [1.417, 8.464, 17.58], [8.493, 9.519, 22.121], [-0.253, 1.68, 23.225], [8.406, 4.424, 19.96], [0.938, 6.17, 12.681], [4.901, 8.464, 18.192], [6.749, 3.152, 21.831], [8.488, 8.081, 23.645], [0.467, 7.242, 18.756], [1.614, 1.945, 19.819], [1.49, 9.519, 22.122], [3.24, 8.402, 21.834], [2.998, 9.864, 17.927], [8.694, 1.708, 19.437], [1.491, 5.639, 23.595], [8.496, 2.832, 23.651], [6.697, 9.484, 18.178], [-0.259, 6.933, 23.218], [8.36, 10.288, 15.87], [0.627, 9.978, 13.705], [9.738, 3.159, 14.652], [9.022, 2.429, 16.335], [0.266, 4.804, 14.927], [-0.11, 1.26, 14.459], [5.919, 6.846, 17.577], [6.145, 5.385, 16.321], [1.415, 6.126, 14.58], [4.902, 3.772, 16.243], [10.036, 7.202, 10.707], [1.183, 7.432, 15.868], [4.194, 0.75, 14.351], [0.457, 1.554, 17.716], [-0.238, 4.217, 18.094], [4.751, 9.065, 14.14], [8.264, 8.532, 15.15], [9.999, 0.735, 16.211], [3.898, 3.314, 13.876], [7.577, 5.347, 15.104], [1.393, 10.227, 15.801], [8.532, 8.567, 18.368]]}, "run_times": ["melt and quench of 2 cells with the learned potential PET-MAD, 64 runs (166 atoms): 3,460 to 5,289 s each on 4 vCPUs (AMD EPYC).", "r²SCAN relaxation, 128 runs (166 atoms): 103 to 1,461 s each on 16 vCPUs (AMD EPYC, Intel Xeon).", "HSE06 single point, 4 runs (166 atoms): 423 to 511 s each on 16 vCPUs (AMD EPYC)."]}